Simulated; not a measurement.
{"formula": "Pd12Au3Al", "space_group": "P4/mmm", "property": "electric field gradients and quadrupole couplings", "method": {"name": "r²SCAN", "program": "our DFT code", "known_error": "These runs use our DFT code's usual PAW data, as the ground state did."}, "notes": ["The gradients are for atoms at rest. Vzz is the tensor's principal value of largest size. A coupling is the size of eQVzz/h, for the isotope's tabulated quadrupole moment Q (Stone, IAEA, INDC(NDS)-0833, 2021). A site's number counts its element's sites in the structure's order.", "Spin–orbit coupling is left out, which can move the gradients at and beside Au. In our tests it moved some heavy elements' by next to nothing, and Bi's in Bi₂Se₃ by over half.", "The gradients are those of the magnetic state, whose order, uneven filling of the orbitals or slight distortion can give a site a gradient or an asymmetry that the structure's symmetry forbids. Where it makes a site's atoms differ, the largest is given. An NQR line leaves out the hyperfine field of that order, which would split it."], "caution": "Some of these results are doubtful; see the notes after them.", "values": {"sites": {"Pd1": {"Vzz_1e21_V_per_m2": 3.0, "asymmetry": 0.0, "isotope": "105Pd", "quadrupole_coupling_size_MHz": 47.9, "highest_NQR_line_MHz": 14.4}, "Pd2": {"Vzz_1e21_V_per_m2": -2.22, "asymmetry": 0.0, "isotope": "105Pd", "quadrupole_coupling_size_MHz": 35.5, "highest_NQR_line_MHz": 10.6}, "Pd3": {"Vzz_1e21_V_per_m2": 3.25, "asymmetry": 0.0, "isotope": "105Pd", "quadrupole_coupling_size_MHz": 51.8, "highest_NQR_line_MHz": 15.5}, "Pd4": {"Vzz_1e21_V_per_m2": 2.88, "asymmetry": 0.13, "isotope": "105Pd", "quadrupole_coupling_size_MHz": 45.9, "highest_NQR_line_MHz": 13.7}, "Pd5": {"Vzz_1e21_V_per_m2": 2.52, "asymmetry": 0.34, "isotope": "105Pd", "quadrupole_coupling_size_MHz": 40.2, "highest_NQR_line_MHz": 11.8}, "Au1": {"Vzz_1e21_V_per_m2": -0.56, "asymmetry": 0.0, "Vzz_axis": "along c", "isotope": "197Au", "quadrupole_coupling_size_MHz": 7.35, "highest_NQR_line_MHz": 3.68}, "Au2": {"Vzz_1e21_V_per_m2": 1.26, "asymmetry": 0.0, "Vzz_axis": "along c", "isotope": "197Au", "quadrupole_coupling_size_MHz": 16.6, "highest_NQR_line_MHz": 8.32}, "Al": {"Vzz_1e21_V_per_m2": -0.44, "asymmetry": 0.0, "isotope": "27Al", "quadrupole_coupling_size_MHz": 1.56, "highest_NQR_line_MHz": 0.469}}}, "structure": {"cell": {"a": 3.961, "c": 15.576}, "sites": [["Pd", "1a", 0, 0, 0], ["Pd", "1b", 0, 0, 0.5], ["Pd", "2g", 0, 0, 0.2546], ["Pd", "4i", 0, 0.5, 0.1272], ["Pd", "4i", 0, 0.5, 0.3831], ["Au", "1c", 0.5, 0.5, 0], ["Au", "2h", 0.5, 0.5, 0.2546], ["Al", "1d", 0.5, 0.5, 0.5]], "relaxed_in": "r²SCAN", "starting_structure": "a calculated one from the Alexandria database"}, "ground_state": {"method": "r²SCAN", "program": "our DFT code", "energy_above_hull_meV_per_atom": 10, "magnetic_order": "ferromagnetic", "kind_of_order_is_decided_in_this_method": false}, "notes_on_the_results": {"notes": ["By Löwdin's projections in our DFT code, Au1's d orbitals hold 9.72 electrons, and dxy + dx²−y² − (dxz + dyz)/2 − dz² is 0.00, with z along the axis of Vzz; Au2's d orbitals hold 9.70 electrons, and dxy + dx²−y² − (dxz + dyz)/2 − dz² is 0.00, with z along the axis of Vzz. These counts move charge from anions to cations, so they compare only between sites with like neighbours, and to about 0.03 electron. A positive imbalance makes Vzz more positive, but uneven p orbitals, which aren't counted, often outweigh it.", "The gradient at Pd1, Pd2, Pd3, Pd4 and Pd5 is what is left of large parts that cancel. In our repeats of gradients over 0.3 × 10²¹ V/m² that passed our other checks, our DFT code's and VASP's sizes differed by over a quarter at 3 of 36 sites of Pd.", "The gradient at Au1 and Au2 is less sure than the known error says. Those of linear gold(I) were 11 to 38% too small, and those of square-planar gold(III) up to 1.9 mm/s off, most of all where the measured one is near zero.", "At Pd1, Pd2, Pd3, Pd4, Pd5 and Al, a coarser mesh of k-points may change the gradient by up to a quarter, or by 0.04 × 10²¹ V/m² where it is small.", "The remaining notes are on the crystal's structure and ground state.", "DFT often gives a metal weak moments that the real one lacks, so this one's may not be real."]}, "run_times": {"this_property": ["Our DFT code, r²SCAN single point with electric field gradients (16 atoms, 768 k-points, spin-polarised): 1.8 min on 16 vCPUs (Intel Xeon).", "Our DFT code, r²SCAN single point with electric field gradients on a coarser k-mesh as a check (16 atoms, 392 k-points, spin-polarised): 3.6 min on 4 vCPUs (Intel Xeon).", "Our DFT code, r²SCAN single point (16 atoms, 864 k-points, spin-polarised): 92 s on 16 vCPUs (AMD EPYC).", "Together these used 68 vCPU-minutes."]}}